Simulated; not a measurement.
{"formula": "CsGdZnTe3", "space_group": "Cmcm", "property": "band gap and magnetic moments under pressure", "method": {"name": "r²SCAN+rVV10, from cells of slightly less and more volume with the shape and atoms relaxed, at 0 K", "program": "dft", "known_error": "In our tests of r²SCAN on nine mostly stiff crystals without moments, the gap's dE/d ln V was on average 1.0 eV from the measured one and its dE/dP 7 meV per GPa, though a soft crystal's error per GPa can be many times that, and those tests say nothing of a magnet's slopes."}, "notes": ["The slopes leave out spin–orbit coupling, which can change them.", "The remaining notes are on the crystal's structure and ground state.", "The gap in r²SCAN+rVV10 is typically 20 to 30% too narrow, by our tests.", "With spin–orbit coupling a gap in r²SCAN+rVV10 is usually too narrow, so it needn't be nearer the real one than the gap without.", "r²SCAN+rVV10 can choose the wrong magnetic order, or give one to a crystal that really has none."], "caution": "Some of these results are doubtful; see the notes after them.", "values": {"gap_slope_with_pressure_meV_per_GPa": null, "gap_slope_with_log_volume_eV": null, "least_direct_gap_slope_with_log_volume_eV": 0.89, "log_moment_slope_with_log_volume": 0.01, "hydrostatic_bulk_modulus_GPa": 21.0}, "structure": {"cell": {"a": 4.413, "b": 16.711, "c": 11.714}, "sites": [["Cs", "4c", 0, 0.2563, 0.25], ["Gd", "4a", 0, 0, 0], ["Zn", "4c", 0, 0.5403, 0.25], ["Te", "4c", 0, 0.9419, 0.25], ["Te", "8f", 0, 0.376, 0.5592]], "relaxed_in": "r²SCAN+rVV10", "starting_structure": "a measured one from the Crystallography Open Database"}, "ground_state": {"method": "r²SCAN+rVV10", "program": "dft", "energy_above_hull_meV_per_atom": 0, "band_gap_eV": 1.79, "band_gap_with_spin_orbit_eV": 1.54, "magnetic_order": "antiferromagnetic"}, "notes_on_the_results": {"notes": ["With 2% less and more volume (steps of 0.02 in ln V), and the shape and atoms relaxed, in the same magnetic order, the pressure changes by +0.44 and −0.40 GPa, which is a bulk modulus of 21.0 GPa. Each 1% of volume changes a by 0.22%, b by 0.58% and c by 0.20%.", "The r²SCAN+rVV10 gap changes by −44 meV when squeezed and by +22 meV when stretched. Those make no single slope, as the bottom of the conduction bands moves to another k-point when stretched. The squeezed side alone gives a dE/d ln V of 2.20 eV and the stretched side 1.09, and neither counts as a result.", "The least direct gap changes by −19 meV when squeezed and by +17 meV when stretched, so its dE/d ln V is 0.89 eV and its dE/dP is −42.4 meV per GPa.", "The integral of the spin density's size, which is 1.20 μB per atom, changes by −0.01% when squeezed and by +0.01% when stretched, so d ln m/d ln V is 0.01.", "A slope of under 1 eV in the volume is within the method's error, so even its sign is unsure.", "The remaining notes are on the crystal's structure and ground state.", "The ground state's band edges weren't searched for again with spin–orbit coupling, so its gap with that may be too wide."]}, "run_times": {"this_property": ["r²SCAN+rVV10 relaxation in a fixed cell, 7 runs (24 atoms, 48 k-points, spin-polarised): from 42 s (3 steps) to 98 s (4 steps) on 16 vCPUs (AMD EPYC), summing to 9.2 min.", "r²SCAN+rVV10 single point with band energies, 3 runs (24 atoms, 48 k-points, bands at 22 k-points, spin-polarised): 55 to 77 s each on 16 vCPUs (AMD EPYC), summing to 3.1 min.", "Together these used 3.3 vCPU-hours."]}}